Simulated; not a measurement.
{"formula": "Y2CoS", "space_group": "Cmcm", "property": "electric field gradients and quadrupole couplings", "method": {"name": "r²SCAN", "program": "dft", "known_error": "In our tests on 74 crystals, none a known magnet or with a U, 83 quadrupole couplings lay typically 10% from the measured ones, but small ones can be far off, and in four salts with nearly degenerate d orbitals Fe's Mössbauer splittings were mostly 1.6 to 3 times too large."}, "notes": ["The gradients are for atoms at rest. Vzz is the tensor's principal value of largest size. A coupling is the size of eQVzz/h, for the isotope's tabulated quadrupole moment Q (Stone, IAEA, INDC(NDS)-0833, 2021). A site's number counts its element's sites in the structure's order.", "The gradients are those of the magnetic state, whose order, uneven filling of the orbitals or slight distortion can give a site a gradient or an asymmetry that the structure's symmetry forbids. Where it makes a site's atoms differ, the largest is given. An NQR line leaves out the hyperfine field of that order, which would split it.", "The remaining notes are on the crystal's structure and ground state.", "r²SCAN can give a metal moments that are too large, or that the real one lacks, and can choose the wrong order."], "caution": "Some of these results are doubtful; see the notes after them.", "structure": {"cell": {"a": 3.949, "b": 22.398, "c": 3.87}, "sites": [["Y", "4c", 0, 0.0679, 0.25], ["Y", "4c", 0, 0.3139, 0.25], ["Co", "4c", 0, 0.4747, 0.25], ["S", "4c", 0, 0.1921, 0.25]], "relaxed_in": "r²SCAN", "starting_structure": "a calculated one from the Alexandria database"}, "values": {"sites": {"Y1": {"Vzz_1e21_V_per_m2": -1.12, "asymmetry": 0.23}, "Y2": {"Vzz_1e21_V_per_m2": -1.19, "asymmetry": 0.39}, "Co": {"Vzz_1e21_V_per_m2": 3.42, "asymmetry": 0.36, "Vzz_axis": "along c", "isotope": "59Co", "quadrupole_coupling_size_MHz": 34.7, "highest_NQR_line_MHz": 7.34}, "S": {"Vzz_1e21_V_per_m2": -0.86, "asymmetry": 0.63, "isotope": "33S", "quadrupole_coupling_size_MHz": 1.44, "highest_NQR_line_MHz": 0.767}}}, "ground_state": {"method": "r²SCAN", "program": "dft", "energy_above_hull_meV_per_atom": 0, "magnetic_order": "antiferromagnetic"}, "notes_on_the_results": {"notes": ["By Löwdin's projections, Co's d orbitals hold 7.85 electrons, and dxy + dx²−y² − (dxz + dyz)/2 − dz² is +0.21, with z along the axis of Vzz. These counts move charge from anions to cations, so they compare only between sites with like neighbours, and to about 0.03 electron. A positive imbalance makes Vzz more positive, but uneven p orbitals, which aren't counted, often outweigh it.", "At Y1, Y2 and S, a coarser mesh of k-points may change the gradient by up to a quarter, or by 0.04 × 10²¹ V/m² where it is small."]}, "run_times": {"this_property": ["r²SCAN single point with electric field gradients, 2 runs (16 atoms, spin-polarised): 60 s (294 k-points) and 1.8 min (560 k-points) on 16 vCPUs (AMD EPYC).", "r²SCAN single point (16 atoms, 294 k-points, spin-polarised): 81 s on 16 vCPUs (AMD EPYC).", "Together these used 66 vCPU-minutes."]}}